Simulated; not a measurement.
{"formula": "ZrCo5Ga7", "space_group": "Imm2", "property": "magnetic ground state among collinear orders", "method": {"name": "r²SCAN", "program": "dft", "known_error": "On metals of V to Ni other than oxides and halides in our tests, it told rightly whether a magnet has a net moment or is an antiferromagnet in 82 of 96, made strong magnets' net moments 14% too large on average, and gave moments to 13 of 22 that have no magnetic order. Its competing phases and elements may have used any of our builds. Put on one zero, their energies agreed within 0.13 meV per atom in nine of ten, but about one magnetic run in fifty ended in another state."}, "notes": ["The moments are spins alone, and a site's is that within a sphere whose radius is about 0.4 of its atom's shortest bond.", "A label such as Co1 counts that element's sites, in the structure's order.", "Moments that are too large can reverse the polarisation's sign, as they do in iron.", "r²SCAN puts the magnetic metals Cr, Fe and Co too low in energy beside many of their compounds, so one that has been made can seem unstable, most of all where that element is among its competing phases.", "In our tests r²SCAN made most magnetic metals' net moments too large, a few by over half. A weak moment can be several times too large, and even a large one may not be real."], "caution": "Some of these results are doubtful; see the notes after them.", "structure": {"cell": {"a": 4.918, "b": 8.563, "c": 8.37}, "sites": [["Zr", "2a", 0, 0, 0], ["Co", "2b", 0, 0.5, 0.2728], ["Co", "8e", 0.2443, 0.2568, 0.7515], ["Ga", "2a", 0, 0, 0.3509], ["Ga", "2a", 0, 0, 0.6654], ["Ga", "2b", 0, 0.5, 0.7306], ["Ga", "4d", 0, 0.3062, 0.4917], ["Ga", "4d", 0, 0.3423, 0.0156]], "relaxed_in": "r²SCAN", "starting_structure": "a calculated one from the Alexandria database"}, "values": {"magnetic_order": "ferromagnetic", "kind_of_order_is_decided_in_this_method": true, "net_moment_μB_per_formula_unit": 6.52, "magnetisation_T": 0.43, "site_moments_μB": {"Zr": 0.07, "Co1": 1.4, "Co2": 1.43, "Ga1": -0.04, "Ga2": -0.04, "Ga4": -0.03, "Ga5": -0.03}, "spin_polarisation_at_fermi_level_percent": -29, "list_of_orders": [{"order": "parallel spins", "energy_meV_per_magnetic_atom": 0}, {"order": "spins opposed in none of the Co2–Co2 pairs at 2.40 Å, none of the Co1–Co2 pairs at 2.54 Å, none of the Co2–Co2 pairs at 4.17 Å and all at 4.19 Å", "energy_meV_per_magnetic_atom": 10.9}, {"order": "spins opposed in none of the Co2–Co2 pairs at 2.40 Å, none of the Co1–Co2 pairs at 2.54 Å, all of the Co2–Co2 pairs at 4.17 Å and half at 4.19 Å", "energy_meV_per_magnetic_atom": 13.5}, {"order": "spins opposed in all of the Co2–Co2 pairs at 2.40 Å, none of the Co1–Co2 pairs at 2.54 Å, none of the Co2–Co2 pairs at 4.17 Å and half at 4.19 Å", "energy_meV_per_magnetic_atom": 91}]}, "ground_state": {"method": "r²SCAN", "program": "dft", "energy_above_hull_meV_per_atom": 45}, "notes_on_the_results": {"notes": ["By their coarse meshes of k-points, the list's energies can be several meV off.", "The polarisation is averaged over about 0.1 eV, and is negative since it favours the minority spin.", "This is the lowest state found from 13 collinear starts. The list's distances and energies, per Co, are from rougher runs with fewer k-points, on the structure relaxed from parallel spins. With the two compared states relaxed and with the full k-points, the best other state lies 7.7 meV per Co higher. The list leaves out further states, from +33 up."]}}